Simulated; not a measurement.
{"formula": "YSc5P6", "space_group": "C2/m", "property": "Bader charges", "method": {"name": "r²SCAN, with Bader's analysis of the density", "program": "our DFT code", "known_error": "In our tests on over 100 crystals, our DFT code's and VASP's mean charges of an element differed by 0.01 e in the median, and by about 0.3 e at most, in perchlorates, where our DFT code's match a calculation with all the electrons."}, "notes": ["A Bader charge is not an oxidation state: in a salt it's usually smaller, and in an alloy it also counts how the atoms share the space.", "Our own script averages the atoms' charges, and gives any maximum of the density on a bond between two like atoms of a non-metal or metalloid to those atoms.", "Electrons between the atoms, as in an electride, count as an atom's unless the density has a maximum there."], "structure": {"cell": {"a": 6.592, "b": 11.42, "c": 6.594, "beta": 109.52}, "sites": [["Y", "2a", 0, 0, 0], ["Sc", "2d", 0, 0.5, 0.5], ["Sc", "4g", 0, 0.3329, 0], ["Sc", "4h", 0, 0.1649, 0.5], ["P", "4i", 0.2571, 0, 0.7453], ["P", "8j", 0.2437, 0.329, 0.7444]], "relaxed_in": "r²SCAN", "starting_structure": "a calculated one from the Alexandria database"}, "values": {"mean_charges_e": {"Y": 1.82, "Sc": 1.72, "P": -1.74}, "mean_basin_volumes_Å3": {"Y": 14.2, "Sc": 10.7, "P": 27.7}}, "ground_state": {"method": "r²SCAN", "program": "our DFT code", "energy_above_hull_meV_per_atom": 17, "magnetic_order": "none"}, "run_times": {"this_property": ["Our DFT code, r²SCAN single point with Bader charges (12 atoms, 448 k-points): 22 s on 16 vCPUs (Intel Xeon)."]}}